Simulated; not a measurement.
{"formula": "Ba2SrCu3F14", "space_group": "C2/c", "property": "band gap and magnetic moments under pressure", "method": {"name": "r²SCAN, from cells of slightly less and more volume with the shape and atoms relaxed, at 0 K", "program": "dft", "known_error": "In our tests of r²SCAN on nine mostly stiff crystals without moments, the gap's dE/d ln V was on average 1.0 eV from the measured one and its dE/dP 7 meV per GPa, though a soft crystal's error per GPa can be many times that, and those tests say nothing of a magnet's slopes."}, "notes": ["The remaining notes are on the crystal's structure and ground state.", "r²SCAN can choose the wrong magnetic order, or give one to a crystal that really has none."], "caution": "Some of these results are doubtful; see the notes after them.", "structure": {"cell": {"a": 13.675, "b": 5.336, "c": 14.894, "beta": 92.94}, "sites": [["Ba", "8f", 0.1956, 0.4558, 0.1152], ["Sr", "4e", 0, 0.9269, 0.25], ["Cu", "4a", 0, 0, 0], ["Cu", "8f", 0.1189, 0.4815, 0.3784], ["F", "8f", 0.0118, 0.469, 0.6612], ["F", "8f", 0.067, 0.0473, 0.1108], ["F", "8f", 0.0789, 0.2961, 0.4804], ["F", "8f", 0.1121, 0.2167, 0.9476], ["F", "8f", 0.1381, 0.1935, 0.3056], ["F", "8f", 0.164, 0.317, 0.7819], ["F", "8f", 0.2468, 0.4533, 0.4286]], "relaxed_in": "r²SCAN", "starting_structure": "a guess, made by putting other elements into another crystal's structure, and relaxing or resizing it with learned potentials"}, "values": {"gap_slope_with_pressure_meV_per_GPa": -11.8, "gap_slope_with_log_volume_eV": 0.79, "least_direct_gap_slope_with_log_volume_eV": 0.77, "log_moment_slope_with_log_volume": 0.03, "hydrostatic_bulk_modulus_GPa": 67.2}, "ground_state": {"method": "r²SCAN", "program": "dft", "energy_above_hull_meV_per_atom": 0, "band_gap_eV": 0.49, "magnetic_order": "antiferromagnetic"}, "notes_on_the_results": {"notes": ["With 2% less and more volume (steps of 0.02 in ln V), and the shape and atoms relaxed, in the same magnetic order, the pressure changes by +1.42 and −1.27 GPa, which is a bulk modulus of 67.2 GPa. Each 1% of volume changes a by 0.27%, b by 0.36% and c by 0.37%, and the angles too.", "The r²SCAN gap changes by −16 meV when squeezed and by +16 meV when stretched, so dE/d ln V is 0.79 eV and dE/dP is −11.8 meV per GPa.", "The least direct gap changes by −15 meV when squeezed and by +16 meV when stretched, so its dE/d ln V is 0.77 eV and its dE/dP is −11.5 meV per GPa.", "The integral of the spin density's size, which is 0.25 μB per atom, changes by −0.06% when squeezed and by +0.06% when stretched, so d ln m/d ln V is 0.03.", "A slope of under 1 eV in the volume is within the method's error, so even its sign is unsure.", "The remaining notes are on the crystal's structure and ground state.", "The crystal's relaxation moved far from the starting structure.", "Without a U, the gap in r²SCAN of a compound with moments on an open d shell can be several times too narrow."]}, "run_times": {"this_property": ["r²SCAN relaxation in a fixed cell, 11 runs (80 atoms, 40 k-points, spin-polarised): from 4.4 min (1 step) to 12 min (5 steps) on 16 vCPUs (Intel Xeon), summing to 90 min.", "r²SCAN single point with band energies, 3 runs (80 atoms, 40 k-points, bands at 47 k-points, spin-polarised): 2.2 to 5.7 min each on 16 vCPUs, summing to 11 min.", "Together these used 27 vCPU-hours."]}}